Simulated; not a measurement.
{"film": "amorphous InGaZnO₄", "defect": "an oxygen vacancy", "method": "Plane-wave PAW DFT in VASP 6.6.1, with the potentials In_d, Ga_d_GW, Zn, O and H, at 450 eV, in a periodic amorphous cell of about 72 metal atoms, made self-consistent at the one k-point (¼, ¼, ¼). Each run begins with a rough one in PBEsol, which in a charged cell gives a BRMIX warning, as it starts from neutral atoms. Every run is a single point at a structure that r²SCAN relaxed in our DFT code, in a cell that a learned potential had quenched. A defect's structure is a minimum from a search about one site. It needn't be the lowest there, nor its charge the stable one. The cell has one defect for about 100 O, and a uniform background cancels any charge. Its O are matched to the perfect film's by the least movement, which also names any vacant site, and a distance from the defect is from the nearest of that site and its H. r²SCAN and LAK are meta-GGAs, and HSE06 is a screened hybrid. A shift is a core electron's binding energy, as XPS sees it, less its element's mean in the perfect cell. An initial-state shift has no hole, and is that of the depth of r²SCAN's 1s level, for the metals too. A shift with the hole comes from the cost in total energy of taking an electron from one atom's O 1s, In 3d, Ga 2p or Zn 2p shell and out of the cell, while the valence electrons relax, without spin, and the atoms and the other core electrons are held. That cost less the 1s level's depth is set against its mean over eight O, or two atoms of that metal, drawn at random from the perfect cell, and the difference is added to the initial-state shift. A defect's cell is aligned with the perfect one on the levels of the half of the atoms that lie furthest from the defect. The atoms described are any hydroxyl's O, the nearest metal to any H on metal and, where electrons are trapped, the nearby metal or pair of metals whose spheres gain most s electrons in r²SCAN. Beside an H, those must also match the metals that hold the electrons in our DFT code. If that leaves no O or no metal, the most changed one is added, which is that within 4 Å whose 1s level the defect moves most, up or down. In, Ga and Zn count as bonded to O within 2.65, 2.35 and 2.5 Å, and to H within 2.45, 2.2 and 2.25, and H to O within 1.3.", "film's_making": "The film is modelled by 8 cubic, periodic and stoichiometric cells of 168 atoms, with no surface and no hydrogen of their own. A learned potential cooled each from a melt, at 10 K/ps from 1,900 to 700 K, at no pressure. r²SCAN relaxed the cells to zero pressure, though a cube keeps a shear stress of about 1 GPa, and aged them: it put a vacancy (neutral, and +2) or a proton at each O, or a hydride beside each metal atom, relaxed, undid that and relaxed again, and kept any form that was over 0.04 eV lower with no O–O or metal–metal bond. A wider search can still find lower ones. A sputtered or ALD film isn't made so, and its structure may differ.", "known_errors": "An initial-state shift can have the wrong sign beside a defect: in our first 450 or so defects, r²SCAN's hole added 0.4 to 1.0 eV at a hydroxyl, and took 0.3 to 1.0 eV from a metal with trapped electrons, 0.2 ± 0.1 from a hydride's metal and 0.1 ± 0.2 from an O beside a vacancy. Beside a charged defect that was alone, with no free carriers, the shifts would be roughly 0.2 eV higher for each positive charge and lower for each negative one, which can be 100% of them, and that isn't added. The few drawn atoms leave the zero of the shifts with a hole unsure by about 0.04 eV, or 8% of a shift of 0.5 eV. In five defects' cells, a cutoff of 600 eV or four k-points moved r²SCAN's shifts by at most 0.01 eV, or 2% of their mean size. Between gases, such shifts were within about 5% of those of PySCF with all electrons, though each metal had only two or three gases. No larger cell was tried, and no second code has repeated a film.", "lab_check": "Against hydroxyls' measured O 1s shifts in eight crystalline hydroxides and oxyhydroxides, r²SCAN's were 14% (0.16 eV) off on average, mostly too small, which passes our bar of 25%. LAK's and HSE06's were 12% off. In amorphous InGaZnO₄, ZnGa₂O₄ and ZnAl₂O₄, seven separations of O 1s from a metal's line, less the same in that metal's own oxide, were 92% (0.23 eV) off in r²SCAN, which misses that bar, though the sources themselves scatter by 0.1 to 0.3 eV. The shifts of metal–metal bonds in GaSe and InSe had the right sign and were 33% too small, but are too few for a test. No shift at a vacancy or a hydride was checked.", "series": "XPS shifts: oxygen vacancies in amorphous InGaZnO₄", "cell": {"name": "cell 5, site 159", "atoms_with_no_defect": "In24 Ga24 Zn24 O96", "side_Å": 12.84, "film's_density_g/cm³": 5.84}, "charge": "+2", "metals_about_the_vacant_site_in_the_perfect_film": "InGaZn", "atoms_within_4_Å_of_the_defect_or_described_below,_by_their_numbers_in_this_cell,_xyz_in_Å": "the vacant site: 0.00 0.00 0.00; Ga 44: 1.76 0.90 0.65; Zn 55: -1.04 -0.26 1.86; O 119: 0.86 -0.05 2.05; In 15: -0.36 1.33 -2.05; O 102: 1.72 1.27 -1.24; O 95: 2.32 -1.19 0.33; O 73: -2.00 0.19 -1.76; O 93: 1.05 2.60 0.95; O 130: -2.51 -1.21 1.04; Ga 38: 1.41 -2.57 -0.51; O 100: -0.17 -3.01 0.40; O 103: -1.45 1.58 2.58; Zn 59: -3.40 -0.19 -0.53; Ga 30: 2.25 -1.36 2.28; O 129: -0.48 3.21 -1.40; Zn 48: -2.09 -2.89 0.08; O 101: 1.49 -2.36 -2.27; Ga 42: -0.09 2.87 2.35; Zn 68: 1.31 -0.91 -3.50; O 137: 3.52 0.98 1.23; O 81: -0.14 0.34 -3.86; In 2: 1.52 3.49 -1.04", "atoms": [{"line": "O 1s of atom 102", "is": "the most changed O within 4 Å", "neighbours_(and_how_many_O_each_metal_has)": "Ga at 1.93 Å (5 O), Zn at 2.15 Å (4 O), In at 2.23 Å (6 O), In at 2.23 Å (4 O)", "from_the_defect_Å": 2.47, "in_the_perfect_film": "Zn at 1.97 Å (4 O), Ga at 2.01 Å (6 O), In at 2.11 Å (5 O), In at 2.54 Å (5 O)", "moved_from_there_Å": 0.31, "initial-state_shift_in_r²SCAN_eV": 0.68, "of_which_the_change_from_the_perfect_film_eV": 1.02, "shift_with_the_hole_eV": {"r²SCAN": 0.39, "LAK": 0.4, "HSE06": 0.45}}, {"line": "In 3d of atom 15", "is": "the most changed metal within 4 Å", "neighbours": "O at 1.99, 2.02, 2.07 and 2.23 Å; nearest metal Zn at 2.97 Å", "from_the_defect_Å": 2.47, "in_the_perfect_film": "O at 2.03, 2.07, 2.07, 2.17 and 2.54 Å; nearest metal Zn at 2.96 Å", "moved_from_there_Å": 0.42, "initial-state_shift_in_r²SCAN_eV": 0.3, "of_which_the_change_from_the_perfect_film_eV": 0.71, "shift_with_the_hole_eV": {"r²SCAN": 0.25, "LAK": 0.21, "HSE06": 0.32}}], "other_atoms_within_4_Å": {"columns": "the atom (and its neighbours), its distance from the defect in Å, its initial-state shift in r²SCAN, and the change in that from the perfect film, in eV", "rows": ["Ga 44 (5 O, was 6 O) 2.08 0.23 0.69", "Zn 55 (4 O, was 5 O) 2.14 0.46 0.62", "O 119 (Ga2Zn, was Ga2Zn2) 2.22 0.39 0.67", "O 95 (InGa3) 2.63 0.59 0.25", "O 73 (InZn2) 2.67 -0.33 0.33", "O 93 (InGa2) 2.97 -0.14 0.42", "O 130 (InZn3) 2.97 0.36 0.32", "Ga 38 (4 O) 2.98 0.11 0.02", "O 100 (Ga2Zn) 3.04 0.53 0.06", "O 103 (InGaZn2) 3.36 0.27 0.14", "Zn 59 (4 O) 3.45 -0.43 0.09", "Ga 30 (4 O, was 5 O) 3.48 0.48 0.08", "O 129 (In2Zn) 3.53 -0.31 0.34", "Zn 48 (4 O) 3.57 0.07 0.02", "O 101 (InGaZn) 3.60 -0.23 0.04", "Ga 42 (4 O) 3.71 -0.03 0.16", "Zn 68 (4 O) 3.85 -0.05 0.03", "O 137 (InGa2Zn) 3.86 0.10 0.20", "O 81 (InZn3) 3.88 0.43 0.32", "In 2 (6 O, was 5 O) 3.95 0.07 0.46"]}, "initial-state_shifts_in_r²SCAN_of_the_cell's_95_O": {"mean_change_from_the_perfect_film_of_the_12_within_4_Å_eV": 0.34, "greatest_eV": {"here": 0.87, "at_the_same_sites_in_the_perfect_film": 0.68}, "number_over_+0.8_eV": {"here": 1, "at_the_same_sites_in_the_perfect_film": 0}}, "rough_addition_to_the_shifts_beside_the_defect_if_it_were_alone,_with_no_background_or_free_carriers,_as_a_point_charge_in_the_film's_calculated_static_permittivity_eV": 0.4, "mean_seconds_for_one_hole_on_16_vCPUs,_with_the_last_two_starting_from_r²SCAN's_orbitals": {"the start in PBEsol": 293, "r²SCAN": 449, "LAK": 444, "HSE06": 2856}, "run_times": ["r²SCAN ground state, with core levels and field gradients, in VASP, 2 runs (167 to 168 atoms): 502 to 666 s each on 16 vCPUs (AMD EPYC).", "single points with a core hole in r²SCAN, then LAK, then HSE06, in VASP, 2 runs (167 atoms): 4,031 to 4,053 s each on 16 vCPUs (AMD EPYC, Intel Xeon).", "LAK ground state, with core levels and field gradients, in VASP (167 atoms): 1,207 s on 16 vCPUs (Intel Xeon).", "HSE06 ground state, with core levels and field gradients, in VASP (167 atoms): 2,485 s on 16 vCPUs (AMD EPYC)."]}